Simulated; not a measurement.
{"formula": "KLaTe2", "space_group": "R-3m", "property": "point defect", "of": {"defect": "Te vacancy"}, "method": {"name": "r²SCAN+rVV10 supercell at one k-point, searched from several starting structures in PBEsol, corrected for its size, and set against HSE06's band edges", "program": "VASP 6.6.1, with our DFT code for the band edges and the permittivity, and pydefect 0.10.1 for the correction", "known_error": "Seven anion vacancies' levels were 0.6 eV from measured ones on average; formation energies were 0.5 eV off for Schottky and Frenkel pairs, nearly all in halides, and a like calculation of neutral oxygen vacancies was 0.8 eV off."}, "notes": ["Charges from +2 to 0 were calculated, in a supercell of 48 atoms whose images lie 12.7 Å apart. There, at one mean-value k-point, away from Γ, VASP relaxed six defect structures with PBEsol, and then, with r²SCAN+rVV10, the best at each charge that the defect held. A relaxation stops, often at its first step in the second functional, once it is predicted to gain under 4 meV more in the first or 8 meV in the second, and that gain is counted. One that runs out of steps may have up to 50 meV left. The size correction (after Kumagai and Oba) uses a static permittivity of 7.5 to 13.7 by axis.", "The remaining notes are on the crystal's structure and ground state.", "The gap in r²SCAN+rVV10 is typically 20 to 30% too narrow, by our tests.", "With spin–orbit coupling a gap in r²SCAN+rVV10 is usually too narrow, so it needn't be nearer the real one than the gap without."], "caution": "Some of these results are doubtful; see the notes after them.", "values": {"host_band_gap_eV": 2.2, "stable_charges": [2, 1, 0], "further_charges_may_be_stable": true, "transition_levels": [{"charges": "+2/+1", "above_valence_band_eV": 1.32, "below_conduction_band_eV": 0.89}, {"charges": "+1/0", "above_valence_band_eV": null, "below_conduction_band_eV": null}], "formation_energy_with_fermi_level_at_valence_band_top_eV": {"+2": -1.92, "+1": -0.6, "0": null}, "formation_energy_with_fermi_level_in_mid_gap_eV": 0.28, "growth_for_these_energies": {"favours_the_defect": "most", "chemical_potentials_from_elements_at_0_K_eV": {"Te": -2.98}, "in_equilibrium_with": ["solid K₂Te from the Materials Project", "solid LaTe from the Materials Project"]}, "opposite_growth": {"chemical_potentials_from_elements_at_0_K_eV": {"Te": -0.11}, "in_equilibrium_with": ["solid K₂Te₃ from the Materials Project", "solid KLa₃Te₈ (structure by analogy)"], "adds_to_formation_energy_eV": 2.87}, "unpaired_electrons": {"+2": 0, "+1": 1}, "capture_of_a_carrier": {"charge_before": 1, "captures": "hole", "zero_phonon_line_eV": 1.32, "relaxation_energy_eV": 0.56, "mean_phonon_energy_meV": 14, "huang_rhys_factor": 41.5, "classical_barrier_to_nonradiative_capture_eV": 0.25, "emission_peak_if_radiative_eV": 0.75, "emission_width_at_300_K_eV": 0.41}}, "structure": {"cell": {"a": 4.686, "c": 24.219}, "sites": [["K", "3a", 0, 0, 0], ["La", "3b", 0, 0, 0.5], ["Te", "6c", 0, 0, 0.2402]], "relaxed_in": "r²SCAN+rVV10", "starting_structure": "a measured one from the Crystallography Open Database"}, "ground_state": {"method": "r²SCAN+rVV10", "program": "our DFT code", "energy_above_hull_meV_per_atom": 0, "magnetic_order": "none"}, "notes_on_the_results": {"notes": ["Aligned by the mean electrostatic potential, HSE06's valence-band top lies 0.18 eV below r²SCAN+rVV10's, and its conduction-band bottom 0.11 eV above r²SCAN+rVV10's, whose gap is 1.91 eV with the supercell's settings. These values leave out spin–orbit coupling, which narrows the ground state's gap by 0.25 eV. Unless it is said below, a deep level stays put while those edges move, so its depth changes by that edge's shift.", "The level (+1/0) isn't given: a further electron may well be held like the one before it, but this method can't show how deeply. It isn't known whether the defect can turn negative.", "At a charge of +2, its 3 nearest La (at first 3.24 Å away) move about 0.3 Å outwards, and its 3 nearest K (at first 3.52 Å away) move about 0.15 Å outwards. At a charge of +1, with one unpaired electron and 70% of the atoms' spin on three La, its 3 nearest La (at first 3.24 Å away) move about 0.1 Å outwards, and its 3 nearest K (at first 3.52 Å away) move about 0.05 Å outwards.", "At a charge of +1 the defect can capture a hole from the valence-band top, which frees 1.32 eV. The atoms then move, by 5.8 amu^½ Å in mass-weighted distance, and give 0.56 eV to phonons, so the emission peaks at 0.75 eV. Of that relaxation, 0.17 eV is the correction for the cell's size, mostly for the ions' polarisation beyond it. The motion and its forces are only those within the cell. By the forces that set off that motion, the phonons' mean energy is 14 meV, and so the Huang–Rhys factor is 41. That makes the band 0.21 eV wide at half its height in the cold, and 0.41 eV at 300 K. The two states' parabolas cross 0.25 eV up, which is the classical barrier to capture without light. Any error in HSE06's gap passes into these energies. Stiff modes rule the phonons' mean energy, so the Huang–Rhys factor is a lower bound. In our tests in GaN, this method's emission peaks were 0.15 to 0.9 eV too low.", "Much of the conduction-band bottom lies on La, whose 4f levels r²SCAN+rVV10 misplaces, so the defect's levels are less sure than usual.", "These numbers aren't settled, and are only for information. With the Fermi level at the valence-band top, the formation energy came out at 1.54 eV or less at a charge of 0. A bound isn't a run's energy, but that of the next charge with a weakly bound carrier added.", "With the Fermi level less than 0.96 eV above the valence-band top its energy is below zero, so it would form until it had pushed the Fermi level back."]}, "run_times": {"this_property": ["Our DFT code, r²SCAN single point, 2 runs (4 atoms): 5 s (64 k-points) and 7 s (256 k-points) on 4 vCPUs (AMD EPYC).", "Our DFT code, r²SCAN single point with band energies, 2 runs (4 atoms, 64 k-points): 5 s (bands at 13 k-points) and 7 s (bands at 48 k-points) on 4 vCPUs (AMD EPYC).", "Our DFT code, HSE06 single point with band energies (4 atoms, 64 k-points, bands at 1 k-point): 24 s on 16 vCPUs (AMD EPYC).", "Our DFT code, r²SCAN single point with band energies (4 atoms, 108 k-points, bands at 4 k-points): 6 s on 4 vCPUs (AMD EPYC).", "Our DFT code, r²SCAN DFPT Γ-point phonons, permittivity and Born charges with their ground state (4 atoms, 108 k-points, further k-points of its own for the field's response): 29 s on 4 vCPUs (AMD EPYC).", "pydefect, finite-size charge corrections, 7 runs: 2 to 3 s each on 4 vCPUs (AMD EPYC), summing to 15 s.", "Its runs, timed or not, include those on the perfect crystal, and any on an element, but not those behind its hull of competing phases."]}}